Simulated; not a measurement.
{"formula": "Cs2CdCl2F2", "space_group": "I4/mmm", "property": "relaxed structure and formation energy", "method": {"name": "r²SCAN+rVV10", "program": "dft"}, "notes": ["A learned potential took the relaxation's first steps, and DFT finished it. No distortion of lower symmetry was looked for, except any that an order of spins or orbitals brings, so the crystal may be unstable against one.", "The hull is built from a list of measured and predicted phases of these elements, in the same method. Most of those were relaxed by a learned potential and then loosely by DFT, which in a few left the potential's cell as it was.", "The formation energy is relative to bcc Cs, hcp Cd, Cl₂ molecules and F₂ molecules.", "Our list of phases has no other structure of this formula, so none was compared.", "The gap of a halide in r²SCAN+rVV10 is typically 25 to 35% too narrow, by our tests."], "structure": {"cell": {"a": 4.725, "c": 16.088}, "sites": [["Cs", "4e", 0, 0, 0.3744], ["Cd", "2a", 0, 0, 0], ["Cl", "4e", 0, 0, 0.1576], ["F", "4c", 0, 0.5, 0]], "relaxed_in": "r²SCAN+rVV10", "before_relaxation": {"source": "a calculated one, made by putting other elements into a structure from the Materials Project or the Crystallography Open Database and relaxing it with the learned potential PET-OMat", "space_group": "I4/mmm", "cell": {"a": 4.845, "c": 16.674}, "sites": [["Cs", "4e", 0, 0, 0.3738], ["Cd", "2a", 0, 0, 0], ["Cl", "4e", 0, 0, 0.1532], ["F", "4c", 0, 0.5, 0]]}}, "values": {"formation_energy_eV_per_atom": -2.424, "energy_above_hull_meV_per_atom": 13, "cohesive_energy_eV_per_atom": 3.46, "band_gap_eV": 4.4, "gap_is_direct": false, "least_direct_gap_eV": 4.59, "density_g_per_cm3": 4.5, "volume_Å3_per_atom": 25.65, "magnetic_order": "none", "dimensions_of_bonding": 3, "is_polar": false, "nearest_neighbours_Å": {"Cd–F": 2.36, "Cd–Cl": 2.53, "Cs–F": 3.11}, "neighbours": {"Cs": "4 F at 3.11 Å and 5 Cl (4 at 3.38 and 1 at 3.49 Å)", "Cd": "4 F at 2.36 Å and 2 Cl at 2.53 Å [CdF₄Cl₂ octahedron]", "Cl": "1 Cd at 2.53 Å and 5 Cs (4 at 3.38 and 1 at 3.49 Å)", "F": "2 Cd at 2.36 Å (180° apart) and 4 Cs at 3.11 Å"}, "shortest_distances_of_other_pairs_Å": {"Cs–Cd": 3.9}, "lowest_mixture_of_other_formulas": [{"formula": "CsCdF3", "space_group": "Pm-3m", "share_of_atoms": 0.476, "formation_energy_eV_per_atom": -2.777, "structure_is_from": "the Materials Project"}, {"formula": "Cs2CdCl4", "space_group": "I4/mmm", "share_of_atoms": 0.333, "formation_energy_eV_per_atom": -2.007}, {"formula": "CsCl", "space_group": "Pm-3m", "share_of_atoms": 0.191, "formation_energy_eV_per_atom": -2.341, "structure_is_from": "the Materials Project"}], "energy_above_that_mixture_meV_per_atom": 13}, "notes_on_the_results": {"notes": ["Through its 2 Cl and 4 F, Cd shares corners with 4 Cd (Cd–F–Cd 180°). That count leaves out Cs.", "No moments survive from a start with parallel spins.", "The band gap is indirect, from the zone-boundary point k = (0.5, 0.5, 0) to Γ. The least direct gap lies at Γ. Here k is in the reciprocal axes of the conventional cell."], "on_the_method": {"known_error": "On compounds with a large volume per atom in our tests, it missed measured formation enthalpies by 0.06 eV per atom and volumes by 1.7% on average. Its competing phases and elements may have used any of our builds. Put on one zero, their energies agreed within 0.13 meV per atom in nine of ten, but about one magnetic run in fifty ended in another state."}}, "run_times": {"relaxation_and_ground_state": ["The learned potential PET-MAD, first guess at the structure, which DFT may not use (7 atoms): 10 s on 4 vCPUs (Intel Xeon).", "r²SCAN+rVV10 single point, 2 runs (7 atoms): 7 s (75 k-points, spin-polarised) and 10 s (243 k-points) on 4 vCPUs (Intel Xeon).", "r²SCAN+rVV10 relaxation (7 atoms, 75 k-points, 6 steps): 13 s on 4 vCPUs (Intel Xeon).", "r²SCAN+rVV10 single point with band energies, 2 runs (7 atoms, 75 k-points): 5 s (bands at 7 k-points) and 9 s (bands at 39 k-points) on 4 vCPUs (Intel Xeon).", "Together these used 3.6 vCPU-minutes."]}}